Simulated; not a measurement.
{"formula": "In2V3Cl8", "space_group": "C2/m", "property": "band gap", "method": {"name": "HSE06, without phonons or spin–orbit coupling", "program": "dft", "known_error": "In our tests on 44 magnetic insulators of 3d metals, HSE06 missed the measured gap, mostly an edge of absorption, by 0.7 eV on average, and was usually too wide."}, "notes": ["Whether the gap is direct is judged in the zone of the magnetic cell, which is twice as large as the crystal's primitive cell and folds its bands.", "Excitations within a partly filled d shell can absorb light far below this gap.", "HSE06 with spin–orbit coupling isn't set up here for magnets.", "Spin–orbit coupling, which is left out, may change this gap.", "The remaining notes are on the crystal's structure and ground state.", "r²SCAN+U+rVV10 can choose the wrong magnetic order, or give one to a crystal that really has none."], "structure": {"cell": {"a": 15.637, "b": 7.291, "c": 6.302, "beta": 106.33}, "sites": [["In", "4i", 0.2791, 0, 0.8456], ["V", "2a", 0, 0, 0], ["V", "4h", 0, 0.2546, 0.5], ["Cl", "4i", 0.092, 0, 0.3973], ["Cl", "4i", 0.4007, 0, 0.5665], ["Cl", "8j", 0.0918, 0.2393, 0.8917]], "relaxed_in": "r²SCAN+U+rVV10 (U = 1 eV on V)", "starting_structure": "a calculated one from the Alexandria database"}, "values": {"band_gap_eV": 3.25, "gap_type": "indirect", "least_direct_gap_eV": 3.28, "band_gap_with_spin_orbit_eV": null, "sizes_of_the_largest_moments_within_atomic_spheres_μB": {"V": 2.48}}, "ground_state": {"method": "r²SCAN+U+rVV10", "program": "dft", "energy_above_hull_meV_per_atom": 44, "band_gap_eV": 2.42, "magnetic_order": "antiferromagnetic"}, "run_times": {"this_property": ["HSE06 single point with band energies (26 atoms, 18 k-points, bands at 8 k-points, spin-polarised): 2.1 min on 32 vCPUs (Intel Xeon)."]}}